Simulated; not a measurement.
{"formula": "ZrB2", "space_group": "P6/mmm", "property": "the elastic constants, and the bulk, shear and Young's moduli, in a hybrid", "method": {"name": "small strains in a hybrid, starting from the crystal as relaxed in r²SCANh", "program": "dft", "run_in": "r²SCANh", "as_run": ["The DFT code strained the relaxed crystal in r²SCANh. Its stresses are corrected for a coarse k-mesh by runs of r²SCAN. r²SCAN has next to no gap there, so that correction is rough. With unscreened exchange a metal's shear constants may be further off."], "in_general": "The crystal is strained slightly along each independent direction, in the hybrid that relaxed it and its own magnetic order. Each cell's atoms are relaxed on a coarse k-mesh, and r²SCAN's change of stress on a fine one corrects for that, except in a magnetic or correlated insulator, or where a strain nearly closes r²SCAN's gap. The moduli are Hill's means at 0 K. The DFT code relaxes the crystal and each strained cell's atoms, and gives the stresses. Our own scripts combine them and fit the constants.", "caveats": ["Those differ slightly, which adds to the error of any difference between the runs, and can by itself fail a check."]}, "caution": "Some of these results are doubtful; see the notes after them.", "values": {"bulk_modulus_in_GPa": 248, "shear_modulus_in_GPa": 247, "Young's_modulus_in_GPa": 556}, "structure": {"cell": {"a": 3.164, "c": 3.543}, "sites": [["Zr", "1a", 0, 0, 0], ["B", "2d", "1/3", "2/3", 0.5]], "relaxed_in": "r²SCANh", "starting_structure": "a measured one from the Crystallography Open Database"}, "notes_on_the_results": {"notes": ["The DFT code strained the relaxed crystal in r²SCANh. Its stresses are corrected for a coarse k-mesh by runs of r²SCAN. r²SCAN has next to no gap there, so that correction is rough. With unscreened exchange a metal's shear constants may be further off.", "Elastic constants in GPa (atoms relaxed under strains of about 2%, x along a and y in the plane of a and b): C₁₁ = 594, C₁₂ = 55.1, C₁₃ = 121, C₃₃ = 455, C₄₄ = 265.", "A polycrystal, by Hill's mean: bulk modulus 248 GPa, shear modulus 247 GPa, Young's modulus 556 GPa, Poisson's ratio 0.13.", "With 1,210 k-points on the coarse mesh in place of 900, the bulk and shear moduli are 248 and 245 GPa, and single strains' stiffnesses move by up to 1%.", "Held at the hybrid's lattice and not its own, and with its atoms relaxed, r²SCAN gives a bulk modulus of 248 GPa and a shear modulus of 240 GPa."], "on_the_method": {"caveats": ["With 1,210 k-points on the coarse mesh in place of 900, the bulk and shear moduli are 248 and 245 GPa, and single strains' stiffnesses move by up to 1%."]}}, "run_times": {"this_calculation": ["r²SCAN relaxation in a fixed cell for the elastic constants, 5 runs (3 atoms, 11,109 k-points): from 3 s (1 step) to 38 s (3 steps) on 16 vCPUs, summing to 85 s.", "r²SCANh relaxation in a fixed cell for the elastic constants, 4 runs (3 atoms, 900 k-points): from 28 s (1 step) to 2.1 min (2 steps) on 16 vCPUs, summing to 5.9 min.", "r²SCAN single point for the elastic constants, 8 runs (3 atoms): from 3 s to 7 s (both of those: 1,210 k-points) on 4 vCPUs (Intel Xeon), summing to 37 s.", "r²SCAN single point for the elastic constants, 2 runs (3 atoms, 11,109 k-points): 5 s each on 4 vCPUs (Intel Xeon).", "r²SCAN single point for the elastic constants, 2 runs (3 atoms, 11,109 k-points): 6 to 7 s each on 16 vCPUs (AMD EPYC).", "r²SCANh single point for the elastic constants, 4 runs (3 atoms, 1,210 k-points): 34 to 72 s each on 16 vCPUs, summing to 3.3 min.", "Together these used 2.9 vCPU-hours."]}}